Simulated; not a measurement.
{"formula": "YAlO3", "space_group": "Pnma", "property": "vacancy", "of": {"defect": "O vacancy", "site": ["O", "4c", 0.4783, 0.25, 0.584], "charge": 0}, "method": {"name": "r²SCAN supercell, relaxed in a fixed cell", "program": "dft", "known_error": "In 25 pure metals the vacancy's energy was 0.3 eV from the measured one on average and up to 1.1 eV off, and O's in twelve oxides 0.8 eV and up to 1.9; no alloy or metallic compound was checked, and of magnetic compounds only two oxides, whose O vacancies were 0.3 and 0.9 eV too high."}, "notes": ["It is in a supercell of 80 atoms that repeats every 10.4 Å.", "In the compound the chemical potential of O is at most its element's, and wherever it is lower, the vacancy costs less by as much.", "Only the neutral defect was calculated, though in a crystal with a gap a charged one may cost less.", "An element's sites are numbered in the order in which the structure lists them.", "The remaining notes are on the crystal's structure and ground state.", "The gap in r²SCAN is typically 20 to 30% too narrow, by our tests."], "values": {"formation_energy_with_its_atom_put_in_its_element_eV": 7.08, "the_same_with_no_atom_moved_eV": 7.1, "element_as": "O₂ molecules", "change_of_net_moment_muB": 0.0}, "structure": {"cell": {"a": 5.326, "b": 7.378, "c": 5.18}, "sites": [["Y", "4c", 0.0528, 0.25, 0.4879], ["Al", "4a", 0, 0, 0], ["O", "4c", 0.4783, 0.25, 0.584], ["O", "8d", 0.2066, 0.5443, 0.7063]], "relaxed_in": "r²SCAN", "starting_structure": "a calculated one from the Materials Project"}, "ground_state": {"method": "r²SCAN", "program": "dft", "energy_above_hull_meV_per_atom": 0, "magnetic_order": "none"}, "notes_on_the_results": {"notes": ["Of the sites that DFT relaxed, the cheapest is O1.", "Relaxing moves the nearest atoms: 2 Al by under 0.01 Å on average; 1 Y by 0.05 Å inwards.", "The crystal's gap in r²SCAN is 6.26 eV, and the vacancy leaves 2.0 electrons in it, about 2.9 eV above the valence band. Its empty levels lie down to about 0.2 eV under the conduction band.", "A learned potential (PET-OMat) gave DFT its first guesses, and found no other low minimum by pushing the atoms around this vacancy. Also relaxed: O2, 0.03 eV higher (its largest move is Y's 0.03 Å and its highest filled level lies about 2.9 eV above the valence band)."]}, "run_times": {"this_property": ["The learned potential PET-OMat, relaxations of a supercell with a vacancy (79 atoms, 2 defect positions): 40 s on 16 vCPUs (Intel Xeon).", "r²SCAN relaxation in a fixed cell, 3 runs (8 k-points): from 76 s to 5.0 min (both of those: 79 atoms, 6 steps) on 16 vCPUs, summing to 7.8 min.", "r²SCAN single point, 4 runs (79 atoms): from 18 s (8 k-points) to 4.4 min (8 k-points, spin-polarised) on 16 vCPUs, summing to 8.1 min.", "r²SCAN single point, 4 runs (79 atoms): from 3 s (8 k-points) to 7 s (8 k-points, spin-polarised) on one H100 GPU, summing to 20 s.", "r²SCAN single point, 2 runs (20 atoms): 5 s (32 k-points) and 15 s (108 k-points) on 4 vCPUs (Intel Xeon).", "Together these used 4.5 vCPU-hours and 20 s of an H100.", "Its runs, timed or not, include those on the perfect crystal, but not any shared ones behind its element's energy."]}}